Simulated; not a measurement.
{"film": "amorphous In–Zn oxide (In:Zn = 1:5)", "defect": "an oxygen vacancy", "method": "Plane-wave PAW DFT in VASP 6.6.1, with the potentials In_d, Ga_d_GW, Zn, O and H, at 450 eV, in a periodic amorphous cell of about 72 metal atoms, made self-consistent at the one k-point (¼, ¼, ¼). Each run begins with a rough one in PBEsol, which in a charged cell gives a BRMIX warning, as it starts from neutral atoms. Every run is a single point at a structure that r²SCAN relaxed in our DFT code, in a cell that a learned potential had quenched. A defect's structure is a minimum from a search about one site. It needn't be the lowest there, nor its charge the stable one. The cell has one defect for about 100 O, and a uniform background cancels any charge. Its O are matched to the perfect film's by the least movement, which also names any vacant site, and a distance from the defect is from the nearest of that site and its H. The O K edge is the absorption of X-rays by one O's 1s electron, in the dipole approximation, as the mean of three polarisations. The cell is made self-consistent, without spin, with a whole 1s electron or half of one taken from that O and from the cell, in the meta-GGA r²SCAN or LAK. With that density held, the empty levels are found at four special k-points. A line's energy is its level, plus the cost in total energy of the whole hole in the same functional, plus one constant for each method, which puts crystalline ZnO's highest peak at 537.6 eV, the median of seven published spectra, which span 1.1 eV. Lines are Gaussians, 1 eV wide at half height, and there are no vibrations or excitations of a second electron. Everything is for 528 to 548 eV. The edge is where the cross-section first reaches 0.25 Mb, the mean energy is weighted by it, and a peak is a maximum that stands out by 3% of the highest. An initial-state shift is the depth of r²SCAN's 1s level with no hole, less the mean in the perfect cell. For that, the levels of the half of the atoms that lie furthest from the defect are aligned with the perfect cell's. The O is the hydroxyl's, or at a vacancy the one within 4 Å whose level the vacancy changes most, up or down. It's compared with the O at the same site of the perfect film. A film's spectrum would be the mean over all its O. The initial-state shifts aren't corrected for the charged defect's periodic images or background. In, Ga and Zn count as bonded to O within 2.65, 2.35 and 2.5 Å, and to H within 2.45, 2.2 and 2.25, and H to O within 1.3.", "film's_making": "The film is modelled by 6 cubic, periodic and stoichiometric cells of 150 atoms, with no surface and no hydrogen of their own. A learned potential cooled each from a melt, at 30 K/ps from 1,900 to 700 K, at no pressure. Most compositions were cooled more slowly, but those like this one then tend to crystallise. 2 more of this film's cells were dropped for beginning to crystallise. r²SCAN relaxed the cells to zero pressure, though a cube keeps a shear stress of about 1 GPa, and aged them: it put a vacancy (neutral, and +2) or a proton at each O, or a hydride beside each metal atom, relaxed, undid that and relaxed again, and kept any form that was over 0.04 eV lower with no O–O or metal–metal bond. A wider search can still find lower ones. A sputtered or ALD film isn't made so, and its structure may differ.", "known_errors": "At three sites in r²SCAN with a whole hole, a 3×3×3 mesh in place of the four k-points changed the cross-section by 1% on average, and moved the edge and peaks by at most 0.1 eV, though a faint peak can come or go. No larger cell was tried, and no second code has repeated a spectrum.", "lab_check": "Six measured peaks of crystalline β-Ga₂O₃, In₂O₃ and Mg(OH)₂ were compared with our nearest ones. On the scale that we had fixed beforehand, from the highest peaks of ZnO and MgO, r²SCAN's with a whole hole were 1.0 eV off on average, or 30% of the peaks' spacing, which misses our bar of 15%. That matched different peaks of MgO, so after seeing the spectra we set the scale here on ZnO alone. On it the miss is 0.5 eV (15%) with a whole hole in either functional, which is no fresh test. Half a hole does as well on the oxides, but gives no separate first peak in the hydroxide. The heights weren't checked, and we found no measured spectrum of a film like these or of a defect.", "series": "O K edges: oxygen vacancies in amorphous In–Zn oxide (In:Zn = 1:5)", "cell": {"name": "cell 2, site 143", "atoms_with_no_defect": "In12 Zn60 O78", "side_Å": 12.24, "film's_density_g/cm³": 5.92}, "charge": "+2", "metals_about_the_vacant_site_in_the_perfect_film": "Zn4", "atoms_within_4_Å_of_the_defect_or_described_below,_by_their_numbers_in_this_cell,_xyz_in_Å": "the vacant site: 0.00 0.00 0.00; Zn 16: 1.47 0.71 1.12; O 99: 1.38 1.81 -0.59; O 147: -0.16 0.60 2.27; Zn 65: -1.16 -1.00 1.81; Zn 18: -0.56 2.19 -0.82; Zn 25: 1.14 -2.27 0.03; O 126: 0.74 -1.63 -1.81; O 91: -2.39 1.34 -0.34; O 118: 2.13 -1.13 1.39; O 100: -0.51 -2.70 1.21; Zn 15: -1.19 -1.81 -2.32; Zn 33: -3.12 -0.53 -0.39; Zn 32: 1.34 -0.21 -3.07; O 136: -3.02 -0.60 1.61; O 98: -2.51 -2.24 -1.00; Zn 37: -0.77 2.60 2.43; O 130: -0.51 3.53 0.71; Zn 46: -3.18 1.42 1.49; O 93: 2.25 2.32 2.02; Zn 64: 1.53 3.53 0.58; O 87: -1.26 2.63 -2.61", "about_this_form": ["The film doesn't go back once this defect is undone, so its changes include a lasting rearrangement."], "O": "atom 147", "is": "the most changed O within 4 Å", "neighbours_(and_how_many_O_each_metal_has)": "Zn at 1.94 Å (3 O), Zn at 2.00 Å (4 O), Zn at 2.00 Å (4 O), Zn at 2.09 Å (4 O)", "from_the_defect_Å": 2.35, "in_the_perfect_film": "Zn at 1.91 Å (4 O), Zn at 2.00 Å (4 O), Zn at 2.01 Å (4 O), Zn at 2.05 Å (4 O)", "moved_from_there_Å": 0.38, "initial-state_shift_in_r²SCAN_eV": 0.48, "of_which_the_change_from_the_perfect_film_eV": 0.74, "absorption_in_the_perfect_film": {"cross-section_in_Mb_at_every_0.5_eV_from_528_eV": {"r²SCAN, whole hole": "0.00 0.00 0.00 0.00 0.01 0.02 0.07 0.16 0.30 0.43 0.54 0.68 0.86 1.04 1.04 0.83 0.75 0.85 0.92 0.86 0.74 0.59 0.51 0.49 0.48 0.50 0.51 0.46 0.46 0.50 0.50 0.50 0.52 0.51 0.48 0.46 0.43 0.39 0.35 0.32 0.33", "r²SCAN, half a hole": "0.00 0.00 0.00 0.01 0.03 0.07 0.14 0.24 0.33 0.38 0.46 0.61 0.83 1.07 1.03 0.90 0.97 1.06 1.06 0.98 0.85 0.76 0.70 0.64 0.61 0.64 0.59 0.56 0.59 0.58 0.59 0.63 0.64 0.61 0.59 0.56 0.51 0.44 0.40 0.40 0.42", "LAK, whole hole": "0.00 0.00 0.00 0.00 0.01 0.03 0.08 0.18 0.32 0.45 0.55 0.69 0.85 1.02 0.98 0.77 0.72 0.82 0.88 0.83 0.71 0.56 0.49 0.47 0.46 0.48 0.50 0.44 0.44 0.48 0.48 0.49 0.50 0.49 0.46 0.44 0.42 0.38 0.34 0.32 0.33"}, "peaks_in_eV_(and_Mb)": {"r²SCAN, whole hole": "534.7 (1.08), 537.0 (0.92), 544.0 (0.52)", "r²SCAN, half a hole": "534.7 (1.09), 536.7 (1.07), 543.8 (0.64)", "LAK, whole hole": "534.7 (1.04), 537.0 (0.88), 540.9 (0.50), 543.9 (0.50)"}, "edge_eV": {"r²SCAN, whole hole": 531.85, "r²SCAN, half a hole": 531.57, "LAK, whole hole": 531.76}, "mean_energy_eV": {"r²SCAN, whole hole": 538.84, "r²SCAN, half a hole": 539.06, "LAK, whole hole": 538.79}}, "absorption_with_the_defect": {"cross-section_in_Mb_at_every_0.5_eV_from_528_eV": {"r²SCAN, whole hole": "0.00 0.00 0.00 0.00 0.00 0.01 0.05 0.14 0.34 0.57 0.73 0.85 0.94 0.99 0.97 0.90 0.81 0.77 0.74 0.78 0.83 0.70 0.55 0.50 0.47 0.46 0.46 0.43 0.38 0.36 0.38 0.37 0.38 0.40 0.44 0.44 0.41 0.39 0.36 0.35 0.35", "r²SCAN, half a hole": "0.00 0.00 0.00 0.00 0.01 0.04 0.11 0.24 0.40 0.55 0.65 0.77 0.92 1.03 1.07 1.01 0.98 0.98 0.94 0.98 0.95 0.82 0.75 0.68 0.65 0.64 0.59 0.51 0.46 0.46 0.43 0.43 0.46 0.51 0.52 0.51 0.47 0.43 0.41 0.40 0.40", "LAK, whole hole": "0.00 0.00 0.00 0.00 0.00 0.02 0.06 0.18 0.40 0.61 0.74 0.83 0.91 0.94 0.92 0.86 0.78 0.74 0.71 0.76 0.81 0.68 0.53 0.48 0.45 0.44 0.44 0.41 0.36 0.34 0.36 0.36 0.36 0.39 0.42 0.43 0.41 0.38 0.36 0.35 0.35"}, "peaks_in_eV_(and_Mb)": {"r²SCAN, whole hole": "534.6 (0.99), 537.9 (0.83), 545.3 (0.45)", "r²SCAN, half a hole": "534.9 (1.07), 537.7 (0.99), 544.9 (0.52)", "LAK, whole hole": "534.5 (0.94), 537.9 (0.82), 545.4 (0.44)"}, "edge_eV": {"r²SCAN, whole hole": 531.8, "r²SCAN, half a hole": 531.55, "LAK, whole hole": 531.69}, "mean_energy_eV": {"r²SCAN, whole hole": 538.52, "r²SCAN, half a hole": 538.68, "LAK, whole hole": 538.46}}, "change_from_the_perfect_film_eV": {"edge": {"r²SCAN, whole hole": -0.05, "r²SCAN, half a hole": -0.02, "LAK, whole hole": -0.07}, "mean energy": {"r²SCAN, whole hole": -0.32, "r²SCAN, half a hole": -0.38, "LAK, whole hole": -0.34}}, "run_times": ["r²SCAN ground state, with core levels and field gradients, in VASP, 2 runs (149 to 150 atoms): 463 to 599 s each on 16 vCPUs (Intel Xeon).", "r²SCAN single point with a core hole, and its absorption at that density, in VASP, 2 runs (149 to 150 atoms): 1,279 to 1,360 s each on 16 vCPUs (AMD EPYC).", "r²SCAN single point with half a core hole, and its absorption at that density, in VASP, 2 runs (149 to 150 atoms): 688 to 1,075 s each on 16 vCPUs (AMD EPYC).", "LAK single point with a core hole, and its absorption at that density, in VASP, 2 runs (149 to 150 atoms): 1,314 to 1,471 s each on 16 vCPUs (AMD EPYC).", "LAK ground state, with core levels and field gradients, in VASP, 2 runs (149 to 150 atoms): 418 to 735 s each on 16 vCPUs (AMD EPYC, Intel Xeon)."]}